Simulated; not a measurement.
{"material": "amorphous SiO₂/largely crystalline HfO₂ with an oxide layer of 50% Nb and 50% Sc", "family": "dipole layers between amorphous silica and largely crystalline hafnia", "design": {"dopant": "Sc", "codopant": "Nb", "share": 50}, "added_cations_1e14_per_cm2": {"Nb": 3.63, "Sc": 3.63}, "method": "Learned potentials made this structure. NEP89 quenched the two films, and PET-MAD relaxed them, and then, with every mass set to 25 u, melted the middle of the stack at 5000 K, held it at 3200 K for 4.5 ps, cooled it to 1400 K in 9 ps and then to 100 K, and relaxed it. r²SCAN at 500 eV (PAW, Γ point, dipole correction) then relaxed it for up to 12 steps, towards 0.12 eV/Å. Atoms tagged 0 stayed where the potentials put them, and those tagged 2 moved as one body. The undoped stacks' and crystalline oxides' values were calculated beforehand in the DFT code, with the same PAW files. A threshold shift is the vacuum step of a blank, which is the same stack with a layer of HfO₂, less this stack's.", "check_against_measurements": "This method missed its check: for six elements, differences between mean shifts were 0.32 V off, where 0.25 was allowed and predicting no change gives 0.44. That supports a large change's direction, and not its size. The other quantities are unchecked. No measured shift was compared for Nb. Measured with Sc alone, in other stacks: −0.05 V for a whole film of its oxide, with fixed charge taken out (Adachi et al., ECS Transactions 11(4), 157, 2007).", "limits": "There is no silicon channel, gate metal or fixed charge, and the layer was put at the interface by hand. The potentials have no explicit long-range electrostatics. PET-MAD's energies favour large dipoles more than r²SCAN's do, so it probably exaggerates differences between layers. The slab's free faces can set its gap. The melt's height is fixed by an assumed volume for each oxide, which the added thickness mostly repeats.", "note": "This is one small glass. Its step scatters from glass to glass by 0.6 to 1.2 V, depending on the layer, so only the mean of many is a prediction. A state's shares are as the DFT code divides it among the atoms, and another division would give other shares.", "zero_of_the_shifts": "The blank only adds HfO₂ to HfO₂, which should shift nothing, yet its vacuum step lies 0.26 ± 0.05 V from that of the stack with no layer, for an unknown cause. So the zero of these shifts is unsure by about that much, and those from the blank were mostly more negative than the measured ones. This layer's mean shift is negative from the blank and positive from the stack with no layer, so the calculation doesn't show which way it moves a threshold.", "threshold_shift_of_all_cells_V": {"mean": -0.1, "standard_error": 0.065, "cells": 128, "mean_from_the_stack_with_no_layer": 0.164}, "r2SCAN": {"vacuum_step_hafnia_less_silica_eV": -1.856, "slab_gap_eV": 3.445, "highest_filled_state_shares": {"O": 0.95, "Si": 0.02, "Hf": 0.01, "Nb": 0.0, "Sc": 0.01}, "lowest_empty_state_shares": {"O": 0.34, "Si": 0.0, "Hf": 0.13, "Nb": 0.5, "Sc": 0.02}, "threshold_shift_V": -0.529, "largest_force_left_eV_per_angstrom": 0.103, "dopants": {"Nb": {"effective_coordination_number": 4.46, "oxygen_bond_angstrom": 1.903, "share_of_its_oxygens_on_Si": 0.39, "share_of_its_oxygens_on_Hf": 0.33}, "Sc": {"effective_coordination_number": 4.16, "oxygen_bond_angstrom": 2.026, "share_of_its_oxygens_on_Si": 0.5, "share_of_its_oxygens_on_Hf": 0.25}}, "Si_O_Si_bridges": 38, "oxygens_on_one_Si": 20, "O_O_bonds": 0}, "structure_from_the_learned_potentials": {"cell_angstrom": [10.5, 10.5, 29.0], "elements": "O Si Si Si O O O Si O O O Si Si O Si O Si Si Si O Si O O Si O O O Si Si O O O O O Si O O Si O O Si O O O O Si O O Si O O O O Si O Si O O O Si Si O O Si O O O O O O O O Hf O O Hf O O O O Hf O O Hf Hf O Hf O O O Hf O Hf O O O O O Hf O Hf O O O Hf O O Hf O O Hf Hf O O Hf O O O O Hf Hf O O O O Hf O Hf O O Hf O O O Hf O O O Hf O Hf O O Hf O O O Nb O O Sc Sc O O O Sc O O O O Nb O Nb Sc O Nb O O", "tags": "111000111110010001101110010110011100010110000011001010110000011100100001212122111212211222111112212121112212111121222211221111222212112222221121111111111111111111111111", "positions_angstrom": [[9.973, 3.603, 14.516], [2.324, 7.201, 13.41], [6.325, 7.491, 9.066], [1.159, 3.825, 5.864], [6.919, 7.622, 5.879], [6.469, 1.469, 6.101], [10.256, 4.123, 9.78], [9.166, 3.646, 10.862], [7.626, 0.156, 10.999], [3.604, 9.567, 11.151], [9.338, 10.131, 15.808], [8.874, 3.632, 6.189], [10.361, 4.846, 8.364], [1.988, 3.594, 15.451], [3.841, 4.795, 5.667], [1.033, 4.197, 7.45], [7.846, 0.888, 6.778], [4.541, 10.046, 9.873], [0.278, 8.873, 11.874], [4.77, 3.497, 5.268], [7.067, 5.636, 11.678], [9.838, 1.021, 9.777], [1.381, 8.981, 16.408], [8.081, 8.376, 6.763], [1.217, 0.791, 8.1], [8.518, 4.988, 11.488], [1.856, 8.238, 7.281], [9.341, 10.113, 14.156], [0.459, 10.466, 9.332], [8.982, 2.022, 6.482], [10.392, 9.069, 8.733], [6.695, 6.916, 18.194], [5.629, 8.778, 9.823], [6.951, 6.588, 13.047], [2.26, 1.358, 6.998], [3.602, 4.779, 7.266], [3.718, 9.927, 8.491], [8.226, 1.099, 9.862], [2.317, 4.683, 5.075], [5.971, 4.476, 11.908], [0.393, 3.61, 15.846], [7.567, 8.204, 8.322], [1.594, 2.268, 5.849], [10.159, 4.002, 5.237], [4.715, 6.122, 5.346], [6.066, 3.047, 6.151], [1.209, 7.603, 12.287], [5.054, 1.024, 10.182], [0.318, 7.854, 7.756], [0.245, 6.421, 8.53], [1.013, 9.898, 10.787], [8.157, 9.908, 6.222], [9.981, 2.863, 11.994], [4.162, 3.597, 8.209], [7.984, 2.689, 10.251], [7.032, 5.426, 17.456], [7.372, 3.883, 5.627], [3.384, 2.216, 7.81], [7.768, 0.681, 8.364], [3.17, 9.232, 7.114], [5.41, 7.195, 6.356], [4.076, 3.794, 9.789], [6.798, 6.653, 10.396], [10.24, 2.358, 13.478], [5.585, 6.609, 7.87], [2.811, 0.039, 6.221], [2.193, 0.388, 17.973], [9.612, 7.793, 6.636], [8.996, 4.578, 7.512], [4.389, 8.449, 6.424], [5.712, 3.369, 7.723], [4.081, 8.341, 16.741], [4.251, 0.056, 23.496], [3.72, 3.666, 13.034], [5.724, 0.057, 22.112], [3.251, 0.063, 19.761], [2.959, 8.813, 23.869], [8.244, 7.055, 21.917], [4.673, 0.223, 17.476], [7.423, 8.796, 20.168], [5.067, 2.447, 17.439], [8.247, 3.556, 21.918], [1.189, 3.541, 18.816], [4.251, 3.556, 23.499], [6.835, 5.309, 22.403], [2.166, 6.495, 18.027], [8.534, 1.189, 16.896], [5.718, 7.057, 22.109], [0.152, 1.806, 23.92], [0.152, 8.807, 23.922], [5.759, 8.94, 17.804], [6.334, 4.057, 18.065], [8.006, 3.731, 19.764], [7.122, 1.806, 20.29], [1.723, 5.509, 20.294], [2.998, 0.057, 21.911], [5.399, 8.805, 23.924], [2.026, 8.9, 20.241], [9.503, 3.556, 23.5], [8.509, 5.13, 18.122], [1.585, 5.311, 22.397], [1.689, 1.454, 20.286], [4.378, 2.536, 15.56], [4.056, 1.304, 12.717], [1.588, 1.808, 22.396], [0.467, 7.059, 22.106], [9.186, 7.476, 15.773], [6.838, 1.806, 22.404], [6.906, 2.029, 16.513], [9.895, 10.362, 18.549], [8.219, 0.156, 19.799], [8.185, 6.847, 19.79], [5.723, 3.557, 22.112], [6.946, 5.322, 20.356], [1.588, 8.809, 22.395], [0.472, 0.058, 22.106], [0.15, 5.308, 23.922], [5.397, 5.308, 23.925], [10.464, 2.212, 16.624], [0.66, 1.624, 18.591], [9.501, 7.057, 23.499], [8.249, 0.05, 21.919], [7.336, 10.329, 18.004], [9.522, 5.111, 20.242], [4.239, 5.488, 19.853], [3.16, 3.857, 19.648], [2.996, 3.559, 21.915], [9.506, 0.054, 23.498], [8.21, 5.309, 23.873], [8.212, 1.809, 23.874], [3.126, 7.111, 19.773], [2.956, 5.312, 23.868], [1.274, 1.88, 13.662], [9.862, 7.372, 18.731], [6.837, 8.807, 22.402], [2.992, 7.066, 21.913], [0.471, 3.559, 22.107], [2.96, 1.809, 23.868], [4.248, 7.058, 23.497], [5.4, 1.806, 23.925], [0.329, 5.481, 18.725], [7.085, 5.706, 15.858], [8.21, 8.806, 23.875], [2.696, 5.442, 16.276], [4.19, 2.029, 19.398], [6.564, 8.47, 15.927], [0.146, 9.698, 13.314], [7.6, 7.379, 14.942], [3.567, 6.503, 12.657], [3.608, 3.925, 17.657], [4.803, 5.351, 13.501], [7.458, 8.906, 11.757], [3.312, 0.339, 14.866], [1.825, 6.396, 14.715], [4.469, 8.797, 19.422], [4.802, 2.764, 11.244], [0.389, 4.96, 16.721], [9.317, 8.406, 11.4], [8.149, 9.078, 13.748], [9.126, 1.218, 13.888], [3.02, 9.806, 16.413], [5.677, 9.3, 12.954], [3.13, 2.339, 14.204], [10.136, 8.684, 17.172], [9.064, 2.129, 18.781], [4.003, 9.873, 12.946], [4.389, 5.56, 15.391], [2.945, 8.632, 13.961]]}, "structure_after_r2SCAN": {"cell_angstrom": [10.5, 10.5, 29.0], "elements": "O Si Si Si O O O Si O O O Si Si O Si O Si Si Si O Si O O Si O O O Si Si O O O O O Si O O Si O O Si O O O O Si O O Si O O O O Si O Si O O O Si Si O O Si O O O O O O O O Hf O O Hf O O O O Hf O O Hf Hf O Hf O O O Hf O Hf O O O O O Hf O Hf O O O Hf O O Hf O O Hf Hf O O Hf O O O O Hf Hf O O O O Hf O Hf O O Hf O O O Hf O O O Hf O Hf O O Hf O O O Nb O O Sc Sc O O O Sc O O O O Nb O Nb Sc O Nb O O", "tags": "111000111110010001101110010110011100010110000011001010110000011100100001212122111212211222111112212121112212111121222211221111222212112222221121111111111111111111111111", "positions_angstrom": [[10.093, 3.723, 14.328], [2.441, 7.289, 13.291], [6.326, 7.494, 9.049], [1.159, 3.825, 5.864], [6.919, 7.622, 5.879], [6.469, 1.469, 6.101], [10.293, 4.098, 9.758], [9.182, 3.639, 10.812], [7.642, 0.206, 11.011], [3.653, 9.653, 11.129], [9.423, 10.179, 15.707], [8.874, 3.632, 6.189], [10.361, 4.846, 8.364], [2.103, 3.682, 15.303], [3.841, 4.795, 5.667], [1.033, 4.197, 7.45], [7.846, 0.888, 6.778], [4.586, 10.072, 9.834], [0.34, 8.919, 11.802], [4.77, 3.497, 5.268], [7.162, 5.666, 11.623], [9.833, 1.027, 9.756], [1.489, 9.031, 16.271], [8.081, 8.376, 6.763], [1.217, 0.791, 8.1], [8.607, 5.003, 11.462], [1.856, 8.238, 7.281], [9.411, 10.179, 14.064], [0.455, 10.478, 9.306], [8.982, 2.022, 6.482], [10.392, 9.069, 8.733], [6.79, 7.013, 18.007], [5.648, 8.78, 9.815], [7.064, 6.673, 12.938], [2.26, 1.358, 6.998], [3.602, 4.779, 7.266], [3.718, 9.927, 8.491], [8.227, 1.119, 9.845], [2.317, 4.683, 5.075], [6.072, 4.507, 11.862], [0.503, 3.732, 15.662], [7.567, 8.204, 8.322], [1.594, 2.268, 5.849], [10.159, 4.002, 5.237], [4.715, 6.122, 5.346], [6.066, 3.047, 6.151], [1.306, 7.68, 12.195], [5.137, 1.045, 10.088], [0.318, 7.854, 7.756], [0.245, 6.421, 8.53], [1.069, 9.95, 10.735], [8.157, 9.908, 6.222], [9.981, 2.782, 11.891], [4.162, 3.597, 8.209], [7.971, 2.722, 10.199], [7.115, 5.528, 17.268], [7.372, 3.883, 5.627], [3.384, 2.216, 7.81], [7.768, 0.681, 8.364], [3.17, 9.232, 7.114], [5.41, 7.195, 6.356], [4.098, 3.821, 9.784], [6.857, 6.652, 10.343], [10.325, 2.406, 13.385], [5.585, 6.609, 7.87], [2.811, 0.039, 6.221], [2.294, 0.504, 17.756], [9.612, 7.793, 6.636], [8.996, 4.578, 7.512], [4.389, 8.449, 6.424], [5.712, 3.369, 7.723], [4.193, 8.408, 16.65], [4.352, 0.186, 23.271], [3.75, 3.751, 12.865], [5.825, 0.187, 21.886], [3.365, 0.18, 19.549], [3.06, 8.943, 23.644], [8.345, 7.185, 21.692], [4.767, 0.31, 17.32], [7.498, 8.921, 19.924], [5.168, 2.549, 17.252], [8.348, 3.686, 21.693], [1.309, 3.656, 18.583], [4.353, 3.686, 23.274], [6.937, 5.439, 22.178], [2.249, 6.601, 17.833], [8.637, 1.336, 16.666], [5.82, 7.187, 21.884], [0.254, 1.936, 23.694], [0.253, 8.937, 23.697], [5.892, 9.061, 17.67], [6.434, 4.158, 17.89], [8.091, 3.84, 19.546], [7.216, 1.931, 20.067], [1.819, 5.626, 20.087], [3.099, 0.187, 21.686], [5.5, 8.935, 23.7], [2.112, 9.03, 20.015], [9.604, 3.686, 23.275], [8.6, 5.24, 17.917], [1.686, 5.44, 22.172], [1.788, 1.591, 20.074], [4.489, 2.638, 15.378], [4.235, 1.379, 12.637], [1.69, 1.938, 22.171], [0.569, 7.189, 21.882], [9.282, 7.557, 15.628], [6.94, 1.936, 22.18], [7.006, 2.166, 16.321], [10.015, 10.468, 18.381], [8.335, 0.289, 19.572], [8.278, 6.957, 19.583], [5.824, 3.687, 21.887], [7.043, 5.438, 20.142], [1.689, 8.939, 22.17], [0.574, 0.188, 21.881], [0.251, 5.438, 23.697], [5.498, 5.438, 23.7], [10.573, 2.329, 16.424], [0.768, 1.73, 18.381], [9.602, 7.187, 23.274], [8.351, 0.18, 21.694], [7.442, 10.482, 17.798], [9.614, 5.219, 20.032], [4.328, 5.618, 19.636], [3.249, 3.979, 19.445], [3.097, 3.689, 21.69], [9.607, 0.184, 23.273], [8.311, 5.439, 23.648], [8.314, 1.939, 23.649], [3.227, 7.242, 19.555], [3.057, 5.442, 23.643], [1.361, 1.93, 13.537], [9.961, 7.474, 18.559], [6.938, 8.937, 22.177], [3.093, 7.196, 21.688], [0.572, 3.689, 21.882], [3.061, 1.939, 23.643], [4.35, 7.188, 23.272], [5.501, 1.936, 23.7], [0.418, 5.586, 18.524], [7.166, 5.79, 15.676], [8.311, 8.936, 23.65], [2.816, 5.534, 16.122], [4.287, 2.144, 19.213], [6.671, 8.578, 15.809], [0.212, 9.771, 13.229], [7.691, 7.475, 14.811], [3.706, 6.652, 12.519], [3.735, 4.032, 17.473], [4.859, 5.409, 13.367], [7.511, 8.914, 11.666], [3.396, 0.436, 14.728], [1.926, 6.426, 14.545], [4.579, 8.924, 19.288], [4.942, 2.78, 11.154], [0.459, 5.074, 16.53], [9.385, 8.431, 11.341], [8.212, 9.173, 13.643], [9.203, 1.306, 13.902], [3.117, 9.852, 16.252], [5.762, 9.306, 12.892], [3.22, 2.424, 14.047], [10.238, 8.781, 17.034], [9.165, 2.235, 18.571], [4.116, 9.944, 12.9], [4.503, 5.682, 15.253], [3.029, 8.712, 13.92]]}, "run_times": ["melt and quench of 2 cells with the learned potential PET-MAD, 64 runs (168 atoms): 2,104 to 5,550 s each on 4 vCPUs (AMD EPYC, Intel Xeon).", "r²SCAN relaxation, 128 runs (168 atoms): 101 to 1,248 s each on 16 vCPUs (AMD EPYC, Intel Xeon).", "HSE06 single point, 4 runs (168 atoms): 422 to 907 s each on 16 vCPUs (AMD EPYC, Intel Xeon)."]}